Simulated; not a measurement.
{"formula": "MgCoZn2", "space_group": "I4/mmm", "property": "Bader charges", "method": {"name": "r²SCAN, with Bader's analysis of the density", "program": "our DFT code", "known_error": "In our tests on over 100 crystals, our DFT code's and VASP's mean charges of an element differed by 0.01 e in the median, and by about 0.3 e at most, in perchlorates, where our DFT code's match a calculation with all the electrons."}, "notes": ["A Bader charge is not an oxidation state: in a salt it's usually smaller, and in an alloy it also counts how the atoms share the space.", "Our own script averages the atoms' charges, and gives any maximum of the density on a bond between two like atoms of a non-metal or metalloid to those atoms.", "Electrons between the atoms, as in an electride, count as an atom's unless the density has a maximum there.", "The remaining notes are on the crystal's structure and ground state.", "r²SCAN puts the magnetic metals Cr, Fe and Co too low in energy beside many of their compounds, so one that has been made can seem unstable, most of all where that element is among its competing phases.", "r²SCAN can give a metal moments that are too large, or that the real one lacks, and can choose the wrong order."], "caution": "The crystal's structure or ground state is in some doubt; see the notes after the results.", "values": {"mean_charges_e": {"Mg": 1.58, "Co": -0.73, "Zn": -0.43}, "mean_basin_volumes_Å3": {"Mg": 5.3, "Co": 17.2, "Zn": 16.3}}, "structure": {"cell": {"a": 3.723, "c": 7.943}, "sites": [["Mg", "2a", 0, 0, 0], ["Co", "2b", 0, 0, 0.5], ["Zn", "4d", 0, 0.5, 0.25]], "relaxed_in": "r²SCAN", "starting_structure": "a calculated one from the Alexandria database"}, "ground_state": {"method": "r²SCAN", "program": "our DFT code", "energy_above_hull_meV_per_atom": 107, "magnetic_order": "ferromagnetic", "kind_of_order_is_decided_in_this_method": false}, "notes_on_the_results": {"notes": ["The remaining notes are on the crystal's structure and ground state.", "The crystal's relaxation moved far from the starting structure.", "The crystal's relaxation began in space group Immm with 4 atoms in the primitive cell, and ended within 0.03 Å of the higher symmetry of space group I4/mmm.", "The magnetic order is undecided, since the states that were compared may fill their orbitals differently."]}, "run_times": {"this_property": ["Our DFT code, r²SCAN single point with Bader charges (4 atoms, 3,840 k-points, spin-polarised): 25 s on 16 vCPUs (AMD EPYC)."]}}